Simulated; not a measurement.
{"formula": "Nb5Ni4P4", "space_group": "I4/m", "property": "surface energy and work function", "of": {"face": "(1 1 0)", "termination": "Ni, with NbNiP at 1.12 Å beneath it as cut"}, "method": {"name": "r²SCAN on a slab", "program": "dft", "known_error": "In our r²SCAN tests, work functions were 0.2 eV too low on average and up to 0.7 (37 faces of 16 crystals), and five elements' mean surface energies within 21% of measurement; compounds' are untested."}, "notes": ["The slab has no spin, so any moment that Ni would take up at the face is left out.", "The surface stress is rough: in our test on one face of a metal, it went from 0.8 to 1.9 N/m with the mesh and the thickness.", "The slab is bare and stoichiometric. A learned potential (PET-OMat) chose its cut and starting positions, from which r²SCAN relaxed it. A reconstruction may have been missed, and no other thickness was tried."], "values": {"surface_energy_J_per_m2": 2.09, "work_function_eV": 4.12, "tensile_surface_stress_averaged_over_directions_N_per_m": -0.2, "outer_atoms_move_out_from_slab_middle_A": {"Ni": -0.29}}, "structure": {"cell": {"a": 9.93, "c": 3.511}, "sites": [["Nb", "2a", 0, 0, 0], ["Nb", "8h", 0.3054, 0.3689, 0], ["Ni", "8h", 0.1097, 0.5845, 0], ["P", "8h", 0.0551, 0.2607, 0]], "relaxed_in": "r²SCAN", "starting_structure": "a calculated one from the Materials Project", "slab": {"atoms": 26, "thickness_A": 14.0, "surface_cell": {"a": 3.51, "b": 7.24, "gamma": 76.0}}}, "ground_state": {"method": "r²SCAN", "program": "dft", "energy_above_hull_meV_per_atom": 0, "magnetic_order": "none"}, "notes_on_the_results": {"notes": ["The cut breaks 24.3 Ni–Ni (2.62 to 2.75 Å), 16.2 Nb–Ni (2.82 Å), 8.1 Nb–Nb (3.14 Å), 8.1 Nb–P (2.71 Å) and 8.1 Ni–P (2.25 Å) bonds per nm², for the two new faces together."]}, "run_times": {"this_property": ["The learned potential PET-OMat, first guess at the structure, which DFT may not use (13 atoms): 8 s on 4 vCPUs (AMD EPYC).", "The learned potential PET-OMat, screening and relaxations of candidate slabs, 4 runs (at most 112 atoms): from 26 s (1 face) to 3.7 min (15 faces) on 16 vCPUs, summing to 6.2 min.", "r²SCAN relaxation in a fixed cell, 2 runs (cell with vacuum): 50 s (26 atoms, 55 k-points, 5 steps) and 73 s (78 atoms, 16 k-points, 6 steps) on 16 vCPUs (AMD EPYC).", "r²SCAN single point, 2 runs (cell with vacuum): 52 s (26 atoms, 128 k-points) and 93 s (78 atoms, 36 k-points) on 16 vCPUs (AMD EPYC).", "r²SCAN single point, 3 runs: from 96 s (13 atoms, 1,344 k-points) to 3.4 min (13 atoms, 1,280 k-points) on 4 vCPUs, summing to 7.0 min.", "r²SCAN single point (13 atoms, 1,332 k-points): 93 s on 16 vCPUs (AMD EPYC).", "r²SCAN relaxation in a fixed cell (39 atoms, 44 k-points, cell with vacuum, 5 steps): 66 s on 16 vCPUs (AMD EPYC).", "Together these used 4.0 vCPU-hours.", "These runs were for 3 cuts of its faces together."]}}